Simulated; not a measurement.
{"formula": "NiPtSn2", "space_group": "P-3m1", "property": "Mössbauer parameters", "of": {"nucleus": "119Sn"}, "method": {"name": "r²SCAN", "program": "dft", "known_error": "In our tests its isomer shifts missed 27 measured ones by 0.12 mm/s on average, and its splittings were typically a quarter off, and too large for tin(II)."}, "notes": ["The parameters are for atoms at rest. Velocities are for the γ ray of 23.87 keV. The splitting has the sign of eQVzz, for the excited level's tabulated quadrupole moment Q of −132 mb (Stone, IAEA, INDC(NDS)-0833, 2021).", "The isomer shift is against CaSnO₃ or SnO₂, from the density at the nucleus by a straight line that is fitted to the measured shifts of 27 sites. How well it ranks similar crystals hasn't been tested.", "Spin–orbit coupling is left out, which can move the gradients at and beside Pt and Sn. In our tests it moved some heavy elements' by next to nothing, and Bi's in Bi₂Se₃ by over half."], "structure": {"cell": {"a": 4.049, "c": 5.244}, "sites": [["Ni", "1a", 0, 0, 0], ["Pt", "1b", 0, 0, 0.5], ["Sn", "2d", "1/3", "2/3", 0.2315]], "relaxed_in": "r²SCAN", "starting_structure": "a guess, made by putting other elements into another crystal's structure, and relaxing or resizing it with learned potentials"}, "values": {"sites": {"Sn": {"isomer_shift_mm_per_s": 1.79, "quadrupole_splitting_mm_per_s": -0.59, "Vzz_1e21_V_per_m2": 7.14, "asymmetry": 0, "Vzz_axis": "along c"}}}, "ground_state": {"method": "r²SCAN", "program": "dft", "energy_above_hull_meV_per_atom": 0, "magnetic_order": "none"}, "notes_on_the_results": {"notes": ["By Löwdin's projections, Sn's valence shell holds 1.51 s and 2.67 p electrons, of which the p orbital along the axis of Vzz holds 0.84 electrons, and the two across it 0.91 each on average. These counts move charge from anions to cations, so they compare only between sites with like neighbours, and to about 0.03 electron. In our tests an imbalance of under 0.2 electron followed the gradient poorly. In a few test crystals an s electron was worth about +3.6 mm/s of shift, and a p electron −0.4."]}, "run_times": {"this_property": ["r²SCAN single point with electric field gradients, 2 runs (4 atoms): 13 s (6,174 k-points) and 29 s (16,128 k-points) on 16 vCPUs (AMD EPYC).", "r²SCAN single point (4 atoms, 3,328 k-points): 29 s on 4 vCPUs (AMD EPYC).", "Together these used 13 vCPU-minutes."]}}